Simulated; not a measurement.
{"formula": "Sc4RuRh3", "space_group": "I4/mmm", "property": "Mössbauer parameters", "of": {"nucleus": "99Ru"}, "method": {"name": "r²SCAN", "program": "dft", "known_error": "In our tests its isomer shifts missed 11 measured ones by 0.06 mm/s on average, of a range of 1.9."}, "notes": ["The parameters are for atoms at rest. Velocities are for the γ ray of 89.4 keV. The coupling is eQVzz, for the excited level's tabulated quadrupole moment Q of +231 mb (Stone, IAEA, INDC(NDS)-0833, 2021).", "The isomer shift is against Ru metal, from the density at the nucleus by a straight line that is fitted to the measured shifts of 11 sites. Four of those are complex ions, which we calculated in salts of our own choice. We haven't compared this nucleus's calculated couplings with measured ones."], "caution": "The crystal's structure or ground state is in some doubt; see the notes after the results.", "values": {"sites": {"Ru": {"isomer_shift_mm_per_s": -0.16, "quadrupole_coupling_mm_per_s": 0.03, "Vzz_1e21_V_per_m2": 0.42, "asymmetry": 0, "Vzz_axis": "along c"}}}, "structure": {"cell": {"a": 4.531, "c": 12.81}, "sites": [["Sc", "8g", 0, 0.5, 0.1236], ["Ru", "2a", 0, 0, 0], ["Rh", "2b", 0, 0, 0.5], ["Rh", "4e", 0, 0, 0.25]], "relaxed_in": "r²SCAN", "starting_structure": "a guess, made by putting other elements into another crystal's structure, and relaxing or resizing it with learned potentials"}, "ground_state": {"method": "r²SCAN", "program": "dft", "energy_above_hull_meV_per_atom": 0, "magnetic_order": "none"}, "notes_on_the_results": {"notes": ["By Löwdin's projections, Ru's d orbitals hold 7.63 electrons, and dxy + dx²−y² − (dxz + dyz)/2 − dz² is −0.02, with z along the axis of Vzz. These counts move charge from anions to cations, so they compare only between sites with like neighbours, and to about 0.03 electron. A positive imbalance makes Vzz more positive, but uneven p orbitals, which aren't counted, often outweigh it.", "The remaining notes are on the crystal's structure and ground state.", "Learned potentials relaxed some other structures of this formula and put them higher, and DFT didn't calculate them, so one may still be lower."]}, "run_times": {"this_property": ["r²SCAN single point with electric field gradients (8 atoms, 3,087 k-points): 12 s on 16 vCPUs (AMD EPYC).", "r²SCAN single point with electric field gradients (8 atoms, 1,600 k-points): 23 s on 4 vCPUs (AMD EPYC).", "r²SCAN single point (8 atoms, 800 k-points): 22 s on 4 vCPUs (AMD EPYC).", "Together these used 6.2 vCPU-minutes."]}}